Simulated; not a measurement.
{"formula": "AlSiSe", "space_group": "R-3m", "property": "lattice thermal conductivity", "of": {"temperature_K": 300}, "method": {"name": "the phonons' Boltzmann equation with three-phonon, four-phonon and isotope scattering, and wave-like tunnelling between branches, on forces from r²SCAN+rVV10", "program": "The DFT code, phono3py 4.13 and FourPhonon 1.3, with our own scripts for the force constants", "known_error": "In our test of r²SCAN+rVV10 near 300 K on 14 crystals of layers or chains, and none of molecules, it was typically a factor of 1.4 from the measured value, and mostly too high."}, "notes": ["The conductivity is a mean over directions, for the perfect lattice as it is at 0 K, whether or not that survives to this temperature.", "The force constants were fitted to the forces in 124 randomly displaced supercells, with Born charges found by perturbation theory with r²SCAN.", "Across weak bonds the value is the least sure: in three layered crystals, other random supercells moved it by 11 to 24%, and the ratio of the best direction to the worst by up to 37%.", "The strongest bonds set the cubic forces' share, which says little of a loosely held atom.", "The carriers' medians are weighted by the heat that each mode carries, and that of the free path needn't be the product of the other two. These medians follow whichever modes still carry the heat, so more scattering can raise them.", "The carriers' speed along a direction is only its part that way, and the figures that name no direction are of the mean.", "Branches are counted from the lowest at each wavevector.", "The phonons' mesh has 2,025 wavevectors, and a listed mode's share of the heat is that of all its equivalent wavevectors together. The modes nearest Γ also stand for the longer waves that the mesh misses, so their shares, and those of the lowest frequencies, depend on the mesh.", "The grains' walls are taken to scatter every phonon. The values by axis within one grain include tunnelling.", "The crystal is taken as perfectly ordered, and any mixing of its elements on one kind of site, as in a solid solution, would usually lower the conductivity, and greatly if their masses differ widely.", "Wavevectors q are in the reciprocal axes of the conventional cell.", "The remaining notes are on the crystal's structure and ground state.", "The gap in r²SCAN+rVV10 is typically 20 to 30% too narrow, by our tests."], "caution": "Some of these results are doubtful; see the notes after them.", "structure": {"cell": {"a": 3.802, "c": 33.659}, "sites": [["Al", "6c", 0, 0, 0.2508], ["Si", "6c", 0, 0, 0.1787], ["Se", "6c", 0, 0, 0.3831]], "relaxed_in": "r²SCAN+rVV10", "starting_structure": "a calculated one, made by putting other elements into a structure from the Materials Project or the Crystallography Open Database and relaxing it with the learned potential PET-OMat"}, "values": {"conductivity_W_per_m_K": 27, "conductivity_by_axis_W_per_m_K": {"a": 40, "b": 40, "c": 2.4}, "isotopically_pure_conductivity_W_per_m_K": 30, "conductivity_in_100_nm_grains_W_per_m_K": 12, "conductivity_by_axis_within_one_100_nm_grain_W_per_m_K": {"a": 17, "b": 17, "c": 0.94}, "frequency_below_which_heat_is_carried_in_100_nm_grains_cm-1": {"50%": 101, "90%": 184}, "percent_of_heat_by_the_lowest_three_branches_in_100_nm_grains": 41, "lattice_thermal_diffusivity_mm2_per_s": 18, "isochoric_heat_capacity_MJ_per_m3_K": 1.52, "heat_carriers": {"median_free_path_nm": 110, "median_speed_km_per_s": 3.0, "median_lifetime_ps": 37, "percent_of_heat_capacity_that_carries_half_the_heat": 2.3}, "heat_carriers_along_the_best_direction": {"median_speed_km_per_s": 2.5, "median_lifetime_ps": 35, "percent_of_heat_capacity_that_carries_half_the_heat": 1.5}, "heat_carriers_along_the_worst_direction": {"median_speed_km_per_s": 1.6, "median_lifetime_ps": 80, "percent_of_heat_capacity_that_carries_half_the_heat": 0.13}, "frequency_below_which_heat_is_carried_cm-1": {"50%": 65, "90%": 164}, "percent_of_heat_by_frequency_cm-1": {"0 to 40": 23, "40 to 60": 22, "60 to 80": 13, "80 to 100": 11, "100 to 120": 9, "120 to 140": 6, "140 to 160": 5, "160 to 180": 5, "180 to 200": 2, "over 200": 3}, "percent_of_heat_by_branch": {"1": 16, "2": 24, "3": 22, "4": 8, "5": 8, "6": 3, "7 to 18": 19}, "modes_that_carry_the_most_heat": [{"branch": 3, "at": "q = (1/15, 0, 0)", "equivalent_wavevectors": 6, "frequency_cm-1": 40, "speed_km_per_s": 5.5, "lifetime_ps": 220, "percent_of_heat": 5.0}, {"branch": 2, "at": "q = (1/15, 0, 0)", "equivalent_wavevectors": 6, "frequency_cm-1": 24, "speed_km_per_s": 3.4, "lifetime_ps": 420, "percent_of_heat": 3.8}, {"branch": 3, "at": "q = (1/15, 0, 1/3)", "equivalent_wavevectors": 6, "frequency_cm-1": 40, "speed_km_per_s": 5.4, "lifetime_ps": 190, "percent_of_heat": 3.5}, {"branch": 2, "at": "q = (0, 1/15, 1/3)", "equivalent_wavevectors": 6, "frequency_cm-1": 25, "speed_km_per_s": 3.3, "lifetime_ps": 430, "percent_of_heat": 3.0}, {"branch": 3, "at": "q = (0, 1/15, 1/3)", "equivalent_wavevectors": 6, "frequency_cm-1": 41, "speed_km_per_s": 5.4, "lifetime_ps": 140, "percent_of_heat": 2.6}, {"branch": 2, "at": "q = (1/15, 0, 1/3)", "equivalent_wavevectors": 6, "frequency_cm-1": 25, "speed_km_per_s": 3.4, "lifetime_ps": 240, "percent_of_heat": 1.7}, {"branch": 2, "at": "q = (1/15, 1/15, 1/3)", "equivalent_wavevectors": 12, "frequency_cm-1": 44, "speed_km_per_s": 3.6, "lifetime_ps": 120, "percent_of_heat": 1.4}, {"branch": 3, "at": "q = (1/15, 0, 2/3)", "equivalent_wavevectors": 6, "frequency_cm-1": 42, "speed_km_per_s": 5.1, "lifetime_ps": 99, "percent_of_heat": 1.2}], "heat_capacity_weighted_anharmonic_linewidth_percent_of_frequency": 0.45, "cubic_forces_at_classical_thermal_displacements_percent_of_harmonic": 16, "four_phonon_percent_of_heat_carrying_phonons_scattering": 7, "tunnelling_percent_of_conductivity": 0}, "ground_state": {"method": "r²SCAN+rVV10", "program": "dft", "energy_above_hull_meV_per_atom": 0, "magnetic_order": "none"}, "notes_on_the_results": {"notes": ["The conductivity would be 8% higher without four-phonon scattering, and 10% lower in the relaxation-time approximation.", "Our own correction for the longest sound waves, which phono3py's mesh samples poorly, gives 11% of the conductivity.", "By the fitted force constants, the lowest optical mode at Γ is 56 cm⁻¹, moving the atoms mostly perpendicular to c, with 77% of its kinetic energy on Se and 23% on Al; and the lowest mode of the waves that double the cell, at q = (0, 0, 3/2), is 19 cm⁻¹, moving the atoms mostly perpendicular to c, with 58% of its kinetic energy on Se, 23% on Si and 20% on Al. Under 40 cm⁻¹ the fit can be off by tens of cm⁻¹, and can hide a weak instability. A mode can be low because its atoms are heavy, so these shares needn't show which atom is held most loosely.", "A separate calculation of its harmonic spectrum, by frozen waves, found no imaginary mode at its own wavevectors."]}, "run_times": {"this_property": ["Drawing of randomly displaced supercells: 1 s on 4 vCPUs (AMD EPYC).", "r²SCAN+rVV10 single point, 98 runs: from 5 s (30 atoms, 10 k-points) to 15 s (30 atoms, 24 k-points) on 16 vCPUs (AMD EPYC), summing to 14 min.", "r²SCAN+rVV10 single point, 30 runs (18 atoms): from 11 s to 17 s (both of those: 20 k-points) on 4 vCPUs (AMD EPYC), summing to 7.5 min.", "r²SCAN DFPT permittivity and Born charges with their ground state (6 atoms, 98 k-points, 392-point k-mesh for the density and further k-points of its own for the field's response): 52 s on 4 vCPUs (AMD EPYC).", "phono3py and FourPhonon, phonon Boltzmann transport with three-phonon scattering and randomly sampled four-phonon processes, after a fit of force constants to given forces (6 atoms, 2,025 three-phonon q-points): 4.9 min on 16 vCPUs (AMD EPYC).", "Together these used 5.5 vCPU-hours."]}}